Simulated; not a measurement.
{"formula": "CuV2O6", "space_group": "C2/c", "property": "phonon spectrum", "method": {"name": "harmonic phonons by finite displacements in r²SCAN", "program": "The DFT code for the forces and phonopy 4.13 for the dynamical matrices, with our own scripts for the force constants, their interpolation and the sums", "known_error": "In our tests of r²SCAN on magnetic insulators, mostly with a U, the highest optical frequency at Γ, without any longitudinal shift, was typically 1% from the measured one and at worst 35% (17 crystals), and the entropy, which lacks the spins' part, up to 22% too low (4). Those tests had phonopy's usual interpolation, and not this one, which hasn't been tested against measurement. It's least sure for the softest sound waves, which it can make too stiff or too soft, and so for the displacements, above all in layers, chains or molecules."}, "notes": ["The force constants are from frozen waves at 6 distinct wavevectors, on a superlattice that is at least 11 Å across. One further wave was calculated apart, and the interpolation doesn't use it.", "The LO–TO splitting is from Born charges and ε∞ found by perturbation theory with PBEsol+U, on the crystal as relaxed in PBEsol+U, with a U of 7 eV on Cu and 2.4 eV on V, so the longitudinal modes and the highest frequency are less sure than the rest.", "The optical frequencies at Γ are without the shift of the longitudinal modes.", "The sums over the modes are given whether or not the crystal survives to each temperature, and leave out anharmonicity, thermal expansion and the spins' part.", "An instability between the calculated wavevectors could be missed, as could a weak one to a uniform strain.", "The Debye temperature is that of a Debye spectrum with the same mean frequency, and can lie far from the usual one, which rests on the sound waves.", "Wavevectors q are in the reciprocal axes of the conventional cell.", "The remaining notes are on the crystal's structure and ground state.", "r²SCAN can choose the wrong magnetic order, or give one to a crystal that really has none."], "caution": "Some of these results are doubtful; see the notes after them.", "values": {"has_imaginary_modes": null, "highest_frequency_cm-1": 1018, "optical_frequencies_at_gamma_cm-1": [68, 90, 96, 98, 107, 127, 128, 132, 137, 149, 164, 177, 182, 206, 209, 217, 227, 231, 241, 245, 290, 291, 294, 326, 329, 333, 339, 358, 367, 373, 373, 393, 401, 422, 441, 484, 535, 584, 590, 649, 659, 788, 830, 841, 862, 883, 890, 935, 938, 948, 958], "highest_longitudinal_frequency_at_gamma_cm-1": 1018, "frequencies_at_zone_boundary_cm-1": {"q = (1, 0, 0)": [12, 55, 77, 80, 96, 98, 100, 128, 128, 146, 151, 155, 188, 190, 194, 199, 204, 214, 224, 235, 239, 250, 255, 268, 274, 292, 296, 299, 320, 328, 329, 347, 348, 359, 401, 428, 440, 451, 515, 538, 582, 593, 649, 658, 789, 819, 824, 842, 922, 925, 934, 943, 951, 1010], "q = (1/2, 1/2, 1/2)": [42, 66, 77, 78, 85, 93, 107, 120, 129, 136, 158, 168, 185, 195, 200, 208, 211, 215, 226, 232, 237, 247, 269, 271, 276, 281, 287, 303, 315, 317, 338, 342, 366, 373, 410, 419, 439, 439, 524, 527, 557, 559, 752, 763, 776, 784, 858, 875, 913, 922, 944, 954, 962, 971], "q = (1/2, 1/2, 0)": [57, 64, 68, 70, 74, 100, 101, 103, 110, 128, 134, 142, 150, 182, 197, 198, 214, 227, 234, 240, 244, 245, 259, 275, 278, 280, 302, 311, 314, 316, 341, 349, 366, 374, 408, 417, 433, 450, 503, 533, 586, 589, 650, 658, 790, 815, 866, 868, 884, 930, 936, 938, 964, 998], "q = (1, 0, 1/2)": [61, 61, 92, 92, 99, 99, 114, 114, 156, 156, 174, 174, 179, 179, 206, 206, 215, 215, 234, 234, 237, 237, 251, 251, 281, 281, 297, 297, 319, 319, 329, 329, 357, 357, 426, 426, 441, 441, 522, 522, 564, 564, 763, 763, 770, 770, 836, 836, 929, 929, 942, 942, 980, 980], "q = (0, 0, 1/2)": [64, 64, 68, 68, 93, 93, 94, 94, 137, 137, 159, 159, 165, 165, 194, 194, 206, 206, 217, 217, 240, 240, 269, 269, 287, 287, 302, 302, 353, 353, 361, 361, 371, 371, 400, 400, 431, 431, 525, 525, 554, 554, 746, 746, 842, 842, 869, 869, 899, 899, 945, 945, 957, 957]}, "dispersion_cm-1": {"(ζ, 0, 0)": {"ζ = 0": [0, 0, 0, 68, 91, 96, 98, 107, 128, 132, 137, 137, 149, 165, 177, 182, 206, 212, 217, 227, 231, 243, 245, 290, 291, 295, 326, 329, 333, 339, 358, 373, 373, 376, 401, 403, 422, 441, 489, 535, 584, 590, 650, 659, 788, 830, 862, 883, 890, 928, 935, 938, 958, 985], "ζ = 1/2*": [42, 46, 70, 75, 88, 99, 100, 117, 130, 132, 139, 146, 148, 164, 174, 187, 220, 224, 230, 234, 238, 245, 261, 279, 289, 290, 304, 307, 319, 339, 344, 351, 361, 368, 410, 424, 428, 437, 509, 532, 584, 592, 648, 660, 792, 816, 848, 866, 910, 934, 935, 938, 943, 1000], "ζ = 1": [12, 55, 77, 80, 96, 98, 100, 128, 128, 146, 151, 155, 188, 190, 194, 199, 204, 214, 224, 235, 239, 250, 255, 268, 274, 292, 296, 299, 320, 328, 329, 347, 348, 359, 401, 428, 440, 451, 515, 538, 582, 593, 649, 658, 789, 819, 824, 842, 922, 925, 934, 943, 951, 1010]}, "(0, ζ, 0)": {"ζ = 0": [0, 0, 0, 68, 90, 96, 98, 107, 127, 128, 135, 137, 149, 164, 179, 182, 206, 209, 218, 227, 231, 241, 245, 290, 291, 294, 326, 330, 333, 340, 361, 367, 373, 373, 393, 401, 422, 458, 484, 535, 585, 590, 649, 659, 788, 832, 841, 862, 883, 931, 935, 948, 958, 1018], "ζ = 1/2": [43, 58, 68, 80, 90, 95, 98, 104, 121, 141, 141, 148, 157, 163, 188, 195, 206, 220, 222, 236, 241, 244, 254, 279, 285, 303, 311, 316, 317, 327, 328, 341, 359, 369, 402, 426, 433, 453, 501, 537, 586, 589, 649, 659, 788, 823, 834, 867, 897, 933, 934, 938, 958, 1010], "ζ = 1": [12, 55, 77, 80, 96, 98, 100, 128, 128, 146, 151, 155, 188, 190, 194, 199, 204, 214, 224, 235, 239, 250, 255, 268, 274, 292, 296, 299, 320, 328, 329, 347, 348, 359, 401, 428, 440, 451, 515, 538, 582, 593, 649, 658, 789, 819, 824, 842, 922, 925, 934, 943, 951, 1010]}, "(0, 0, ζ)": {"ζ = 0": [0, 0, 0, 68, 92, 96, 98, 107, 128, 132, 137, 139, 149, 168, 177, 182, 206, 210, 217, 227, 231, 243, 245, 290, 291, 305, 326, 329, 333, 339, 358, 370, 373, 373, 393, 401, 422, 441, 485, 535, 584, 590, 659, 788, 830, 833, 862, 883, 890, 929, 935, 938, 951, 958], "ζ = 1/4*": [35, 37, 61, 64, 94, 98, 111, 116, 130, 136, 138, 148, 156, 170, 173, 185, 195, 214, 222, 223, 236, 245, 251, 274, 286, 312, 312, 318, 335, 350, 359, 368, 371, 372, 396, 401, 424, 438, 493, 538, 564, 580, 698, 775, 834, 839, 864, 878, 892, 915, 942, 944, 947, 963], "ζ = 1/2": [64, 64, 68, 68, 93, 93, 94, 94, 137, 137, 159, 159, 165, 165, 194, 194, 206, 206, 217, 217, 240, 240, 269, 269, 287, 287, 302, 302, 353, 353, 361, 361, 371, 371, 400, 400, 431, 431, 525, 525, 554, 554, 746, 746, 842, 842, 869, 869, 899, 899, 945, 945, 957, 957]}}, "density_of_states": {"bin_width_cm-1": 100, "percent_of_modes": [11, 18, 20, 14, 8, 7, 2, 4, 6, 10, 0]}, "mean_frequency_cm-1": 396, "mean_frequency_by_element_cm-1": {"Cu": 193, "V": 401, "O": 429}, "debye_temperature_of_the_mean_frequency_K": 760, "widest_gap_cm-1": 55, "branch_groups": [{"branches": 34, "range_cm-1": [0, 382], "kinetic_energy_percent": {"O": 63, "V": 21, "Cu": 16}}, {"branches": 4, "range_cm-1": [393, 458], "kinetic_energy_percent": {"O": 85}}, {"branches": 4, "range_cm-1": [484, 593], "kinetic_energy_percent": {"V": 51, "O": 48}}, {"branches": 12, "range_cm-1": [648, 1018], "kinetic_energy_percent": {"O": 78, "V": 22}}], "zero_point_energy_meV_per_atom": 73.7, "vibrational_free_energy_meV_per_atom": {"50 K": 73, "100 K": 72, "200 K": 61, "298 K": 44, "600 K": -43, "1000 K": -214}, "vibrational_entropy_J_per_K_mol_atoms": {"50 K": 1.7, "100 K": 5.6, "200 K": 13.6, "298 K": 20.2, "600 K": 34.6, "1000 K": 46.5}, "isochoric_heat_capacity_J_per_K_mol_atoms": {"50 K": 3.4, "100 K": 8.4, "200 K": 14.7, "298 K": 18.2, "600 K": 22.5, "1000 K": 24.0}, "isochoric_specific_heat_at_298_K_J_per_g_K": 0.626, "mean_on_site_force_constant_N_per_m": {"Cu": 190, "V": 732, "O": 251}, "rms_displacement_along_one_axis_at_298_K_Å": null, "rms_displacement_along_one_axis_at_0_K_Å": null, "rms_displacement_by_axis_at_298_K_Å": null}, "measured": ["Measured on V2CuO6 (P-1): heat capacity 175.1 J/(mol K) (powder, 320 K, DSC)."], "structure": {"cell": {"a": 9.654, "b": 8.592, "c": 5.924, "beta": 107.25}, "sites": [["Cu", "4e", 0, 0.0782, 0.25], ["V", "8f", 0.1986, 0.4095, 0.2288], ["O", "8f", 0.1202, 0.0854, 0.6804], ["O", "8f", 0.1369, 0.4879, 0.9398], ["O", "8f", 0.1433, 0.2269, 0.2258]], "relaxed_in": "r²SCAN", "starting_structure": "a calculated one from the Alexandria database"}, "ground_state": {"method": "r²SCAN", "program": "dft", "energy_above_hull_meV_per_atom": 7, "magnetic_order": "antiferromagnetic"}, "notes_on_the_results": {"notes": ["For the interpolation, each force constant, apart from the dipoles' part, which is summed by Ewald's method, is shared among its pair's periodic images, with weights that fall as the seventh power of their distance, and the shares are then adjusted to meet Born and Huang's conditions of rotational invariance and zero stress. That leaves the modes at the superlattice's own wavevectors as they were calculated.", "Calculated apart, the lowest mode is 43 cm⁻¹ at q = (0, 1/2, 0), where the interpolation gives 41.", "The mode of 12 cm⁻¹ at the zone-boundary point q = (1, 0, 0) is within the calculation's noise of zero, and so might be imaginary.", "The zone's boundary is listed only where a wave doubles the cell. The softest mode there has 56% of its kinetic energy on O and 44% on V. O moves furthest.", "A mode at Γ or on the zone's boundary is too soft, beside the calculation's noise, to be sure of its frequency or that it's real, so the displacements are unsettled and may be far off, and the sums at 50 to 200 K are less sure than the rest.", "The forces are those of its calculated antiferromagnetic order at 0 K.", "The dispersion's lines are in the reciprocal axes of the conventional cell, and run from Γ up to the wave that doubles the primitive cell. A point with * is interpolated, which is least sure for the lowest branches, and can make a real mode imaginary, or an imaginary one real. At ζ = 0 the longitudinal modes have their shift for that direction.", "The remaining notes are on the crystal's structure and ground state.", "The crystal lies 7 meV per atom above another structure of this formula, one from the Materials Project in space group P-1.", "Without a U, the gap in r²SCAN of a compound with moments on an open d shell can be several times too narrow."]}, "run_times": {"this_property": ["r²SCAN single point, 139 runs (spin-polarised): from 19 s (18 atoms, 96 k-points) to 3.0 min (72 atoms, 24 k-points) on 16 vCPUs, summing to 2.2 h.", "PBEsol+U single point, 4 runs (18 atoms, spin-polarised): from 15 s to 22 s (both of those: 30 k-points, light settings) on 4 vCPUs (AMD EPYC), summing to 77 s.", "PBEsol+U single point (18 atoms, 180 k-points, spin-polarised): 24 s on 16 vCPUs (AMD EPYC).", "PBEsol+U search for the lowest filling of the orbitals, 2 runs (18 atoms, 12 k-points, spin-polarised, light settings): 11 to 24 s each on 4 vCPUs (AMD EPYC).", "PBEsol+U relaxation (18 atoms, 48 k-points, spin-polarised, 7 steps): 25 s on 16 vCPUs (AMD EPYC).", "PBEsol+U single point with band energies, 2 runs (18 atoms, 180 k-points, spin-polarised): 32 s (bands at 34 k-points) and 43 s (bands at 90 k-points) on 16 vCPUs (AMD EPYC).", "PBEsol+U DFPT permittivity and Born charges with their ground state (18 atoms, 60 k-points, further k-points of its own for the field's response, spin-polarised): 55 s on 16 vCPUs (AMD EPYC).", "phonopy, phonon spectrum and thermal properties from given force constants (18 atoms): 13 s on 4 vCPUs (Intel Xeon).", "phonopy, phonon spectrum and thermal properties from given force constants (18 atoms): 43 s on 1 vCPU (Intel Xeon).", "phonopy, phonon density of states from given force constants (18 atoms): 14 s on 1 vCPU (Intel Xeon).", "phonopy, phonon dispersion from given force constants (18 atoms): 1 s on 1 vCPU (Intel Xeon).", "Together these used 37 vCPU-hours."]}}